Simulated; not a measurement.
{"formula": "MgSiAs2", "space_group": "I-42d", "property": "core-level binding energy in X-ray photoemission", "of": {"line": "Si 2p3/2"}, "method": {"name": "HSE06 without the valence electrons' spin–orbit coupling, with a core electron taken out of one atom in a supercell of 64 atoms, and the valence electrons relaxed (ΔSCF)", "program": "dft", "known_error": "In our tests without moments, this calculation in HSE06 missed 25 measured lines of B to Ti by 0.45 eV on average, mostly on the low side."}, "notes": ["The hole leaves the supercell charged. The DFT code adds 0.21 eV for its periodic images, with the electrons' permittivity of 8.6 to 9.0 that it gives in r²SCAN.", "Counted from the valence band's top, an energy tells as much of that top as of the atom's charge, and a spectrum that is counted from the Fermi level would lie higher.", "The energies are the calculation's own, with no measured line to set their scale. In the supercell, the DFT code's search for a lower state of the electrons was off. Satellites, vibrations and surfaces are left out.", "The remaining notes are on the crystal's structure and ground state.", "The gap in r²SCAN is typically 20 to 30% too narrow, by our tests."], "values": {"binding_energy_from_the_valence_band_top_eV": 99.67, "counted_from": "the valence band's top"}, "structure": {"cell": {"a": 5.917, "c": 10.686}, "sites": [["Mg", "4a", 0, 0, 0], ["Si", "4b", 0, 0, 0.5], ["As", "8d", 0.2865, 0.25, 0.125]], "relaxed_in": "r²SCAN", "starting_structure": "a calculated one from the Materials Project"}, "ground_state": {"method": "r²SCAN", "program": "dft", "energy_above_hull_meV_per_atom": 0, "magnetic_order": "none"}, "notes_on_the_results": {"notes": ["The same calculation in plain r²SCAN gives 101.54 eV. Part of that difference is the core's own, and alike in all of the element's crystals."]}, "run_times": {"this_property": ["HSE06 single point (8 atoms, 72 k-points): 23 s on 16 vCPUs (AMD EPYC).", "r²SCAN DFPT permittivity and Born charges with their ground state (8 atoms, 5×5×5 k-mesh, 6×6×6 k-mesh for the field's response in a reduced basis): 72 s on 16 vCPUs (AMD EPYC).", "pydefect, image-charge correction: 3 s on 4 vCPUs (AMD EPYC).", "HSE06 ΔSCF core-level binding energy from a ground state and a spin-polarised core-hole run (64 atoms, 9 k-points): 36 min on 32 vCPUs (Intel Xeon).", "r²SCAN single point (8 atoms, 72 k-points): 7 s on 4 vCPUs (AMD EPYC).", "r²SCAN ΔSCF core-level binding energy from a ground state and a spin-polarised core-hole run (64 atoms, 9 k-points): 71 s on 16 vCPUs (AMD EPYC).", "Together these used 20 vCPU-hours."]}}